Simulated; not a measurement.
{"film": "amorphous In–Zn oxide (In:Zn = 2:1)", "defect": "one H in an oxygen vacancy", "method": "Plane-wave PAW DFT in VASP 6.6.1, with the potentials In_d, Ga_d_GW, Zn, O and H, at 450 eV, in a periodic amorphous cell of about 72 metal atoms, made self-consistent at the one k-point (¼, ¼, ¼). Each run begins with a rough one in PBEsol, which in a charged cell gives a BRMIX warning, as it starts from neutral atoms. Every run is a single point at a structure that r²SCAN relaxed in our DFT code, in a cell that a learned potential had quenched. A defect's structure is a minimum from a search about one site. It needn't be the lowest there, nor its charge the stable one. The cell has one defect for about 100 O, and a uniform background cancels any charge. Its O are matched to the perfect film's by the least movement, which also names any vacant site, and a distance from the defect is from the nearest of that site and its H. r²SCAN and LAK are meta-GGAs, and HSE06 is a screened hybrid. A quadrupole coupling, as NMR sees it, is C_Q = eQV_zz/h, where V_zz is the largest principal value in size of the electric field gradient at the nucleus, with the atoms at rest and no spin. η is that tensor's asymmetry, from 0 to 1, and near 1 the sign of C_Q means little. Q is 2.85783 for ²H, −25.58 for ¹⁷O, 772 for ¹¹⁵In, 107 for ⁷¹Ga and 122 for ⁶⁷Zn, in mb (Pyykkö, Mol. Phys. 116, 1328, 2018), the last good to 8%. The cores are frozen, so their polarisation is left out. The atoms described are any H, any hydroxyl's O, the nearest metal to any H on metal and, where electrons are trapped, the nearby metal or pair of metals whose spheres gain most s electrons in r²SCAN. Beside an H, those must also match the metals that hold the electrons in our DFT code. If that leaves no O or no metal, the most changed one is added, which is that within 4 Å whose 1s level the defect moves most, up or down. In, Ga and Zn count as bonded to O within 2.65, 2.35 and 2.5 Å, and to H within 2.45, 2.2 and 2.25, and H to O within 1.3.", "film's_making": "The film is modelled by 8 cubic, periodic and stoichiometric cells of 168 atoms, with no surface and no hydrogen of their own. A learned potential cooled each from a melt, at 30 K/ps from 1,900 to 700 K, at no pressure. Most compositions were cooled more slowly, but those like this one then tend to crystallise. r²SCAN relaxed the cells to zero pressure, though a cube keeps a shear stress of about 1 GPa, and aged them: it put a vacancy (neutral, and +2) or a proton at each O, or a hydride beside each metal atom, relaxed, undid that and relaxed again, and kept any form that was over 0.04 eV lower with no O–O or metal–metal bond. A wider search can still find lower ones. A sputtered or ALD film isn't made so, and its structure may differ.", "known_errors": "Against PySCF's r²SCAN with all electrons in 11 small molecules, the gradients at In, Ga and Zn were on average 10 to 12% too small with the usual potentials, and 2 to 4% with semicore ones, which free the next s and p shells. With either they were about 4% too small at O, and 3% too large at H. In four cells of amorphous InGaZnO₄, semicore potentials raised In's by 10%, Ga's by 9% and Zn's by 4%. No value here is corrected for that. In five defects' cells with the usual potentials, a cutoff of 600 eV or four k-points moved an element's in r²SCAN by under 1% on average. No larger cell was tried, and no second code has repeated a film.", "lab_check": "Against seven measured couplings of Zn, Ga and O in crystalline oxides and hydroxides, r²SCAN's median miss was 20%, which misses our bar of 15%, LAK's 20% and HSE06's 18%. r²SCAN's were 20 to 26% too small at three Ga, 43% at the one Zn, and up to 17% too large at three O. With semicore potentials, which we tried afterwards, its median miss was 18%. We found none at In or H, or in a film.", "series": "Quadrupole couplings: single H atoms in oxygen vacancies in amorphous In–Zn oxide (In:Zn = 2:1)", "cell": {"name": "cell 6, site 158", "atoms_with_no_defect": "In48 Zn24 O96", "side_Å": 13.01, "film's_density_g/cm³": 6.48}, "charge": "−1", "hydrogen_is": "H on metal", "metals_about_the_vacant_site_in_the_perfect_film": "In3", "atoms_within_4_Å_of_the_defect_or_described_below,_by_their_numbers_in_this_cell,_xyz_in_Å": "the vacant site: 1.72 -0.15 -0.21; H 167: 0.00 0.00 0.00; In 1: -0.53 -1.42 -0.94; In 11: 3.42 0.26 -0.86; In 3: 2.21 0.05 1.71; In 15: -0.95 0.64 1.64; O 139: 0.41 -1.13 2.25; O 150: 0.77 1.90 1.56; O 115: -1.74 2.03 0.08; O 134: -0.48 -0.19 -2.68; O 128: -2.57 -0.83 -0.81; O 131: 1.10 -2.48 -1.78; Zn 54: 0.09 2.95 0.01; O 94: 2.70 0.62 -2.94; Zn 51: 2.84 -2.86 -0.87; In 8: -2.35 1.00 -1.72; Zn 55: 1.35 -0.80 -3.22; O 147: 4.14 -1.59 -1.75; O 143: 2.59 -3.10 1.01; O 137: 4.95 -0.42 0.57; O 106: -2.31 -0.80 2.30; O 76: -0.85 -3.33 0.02; O 111: 4.49 2.03 -1.33; O 152: 3.38 -1.01 3.11; In 45: 0.52 -3.36 1.76; Zn 63: -3.59 -1.16 0.93; O 78: 1.00 3.39 -1.68", "about_this_form": ["In r²SCAN this form's highest filled level lies over the conduction edge or within 0.3 eV of it, so in a larger cell the band may take its electrons.", "Its H is bonded as at charge +1, and metals nearby trap the two further electrons. Except in Ga-rich films with no In, such forms nearly always lie over their site's form at +1 in HSE06, even with the Fermi level at the conduction edge."], "nuclei": [{"nucleus": "²H of atom 167", "is": "an H on metal", "neighbours_(and_how_many_O_each_metal_has)": "In at 1.78 Å (4 O), In at 2.00 Å (5 O); nearest O at 2.55 and 2.58 Å", "C_Q_MHz": {"r²SCAN": 0.061, "LAK": 0.063, "HSE06": 0.062}, "η": {"r²SCAN": 0.27, "LAK": 0.26, "HSE06": 0.28}}, {"nucleus": "¹⁷O of atom 106", "is": "the most changed O within 4 Å", "neighbours_(and_how_many_O_each_metal_has)": "Zn at 1.91 Å (4 O), Zn at 1.92 Å (4 O), In at 2.09 Å (5 O), Zn at 2.11 Å (5 O)", "from_the_defect_Å": 3.36, "in_the_perfect_film": "Zn at 1.89 Å (4 O), Zn at 1.90 Å (4 O), Zn at 2.02 Å (5 O), In at 2.14 Å (6 O)", "moved_from_there_Å": 0.29, "in_the_perfect_film_in_r²SCAN": {"C_Q_MHz": 2.08, "η": 0.27}, "C_Q_MHz": {"r²SCAN": 2.69, "LAK": 2.55, "HSE06": 2.8}, "η": {"r²SCAN": 0.41, "LAK": 0.45, "HSE06": 0.44}}, {"nucleus": "¹¹⁵In of atom 1", "is": "the nearest metal to an H on metal", "neighbours": "O at 2.12, 2.13, 2.13 and 2.16 Å; H at 1.78 Å; nearest metal Zn at 3.03 Å", "from_the_defect_Å": 1.78, "in_the_perfect_film": "O at 2.09, 2.12, 2.12, 2.20 and 2.25 Å; nearest metal Zn at 2.95 Å", "moved_from_there_Å": 0.61, "in_the_perfect_film_in_r²SCAN": {"C_Q_MHz": -219, "η": 0.78}, "C_Q_MHz": {"r²SCAN": -155, "LAK": -154, "HSE06": -163}, "η": {"r²SCAN": 0.65, "LAK": 0.65, "HSE06": 0.67}}, {"nucleus": "¹¹⁵In of atom 3", "is": "a metal with a share of the trapped electrons", "neighbours": "O at 2.11, 2.22, 2.35 and 2.47 Å; nearest metal In at 2.85 Å", "from_the_defect_Å": 1.99, "in_the_perfect_film": "O at 2.08, 2.09, 2.26, 2.26, 2.32 and 2.51 Å; nearest metal In at 3.26 Å", "moved_from_there_Å": 0.13, "s_electrons_gained_in_r²SCAN": 0.14, "in_the_perfect_film_in_r²SCAN": {"C_Q_MHz": -308, "η": 0.29}, "C_Q_MHz": {"r²SCAN": -276, "LAK": -285, "HSE06": -294}, "η": {"r²SCAN": 0.82, "LAK": 0.79, "HSE06": 0.81}}, {"nucleus": "¹¹⁵In of atom 11", "is": "a metal with a share of the trapped electrons", "neighbours": "O at 2.13, 2.18, 2.20 and 2.23 Å; nearest metal In at 2.85 Å", "from_the_defect_Å": 1.86, "in_the_perfect_film": "O at 2.09, 2.10, 2.10, 2.14 and 2.15 Å; nearest metal Zn at 3.25 Å", "moved_from_there_Å": 0.31, "s_electrons_gained_in_r²SCAN": 0.1, "in_the_perfect_film_in_r²SCAN": {"C_Q_MHz": 133, "η": 0.49}, "C_Q_MHz": {"r²SCAN": -166, "LAK": -178, "HSE06": -179}, "η": {"r²SCAN": 0.11, "LAK": 0.12, "HSE06": 0.12}}], "other_atoms_within_4_Å": {"columns": "the atom (and its neighbours), its distance from the defect in Å, C_Q in MHz in the perfect film in r²SCAN, the same here in r²SCAN, LAK and HSE06, and η here in r²SCAN", "rows": ["In 15 (5 O and 1 H, was 6 O) 2.00 176 -227 -224 -241 0.70", "O 139 (In3Zn) 2.55 -2.86 4.72 4.41 4.92 0.75", "O 150 (In3Zn) 2.58 2.19 2.38 2.28 2.52 0.08", "O 115 (In3Zn) 2.68 2.32 1.64 1.54 1.70 0.73", "O 134 (In3Zn) 2.73 4.97 4.40 3.99 4.72 0.30", "O 128 (In3Zn) 2.82 -2.67 2.16 1.98 2.31 0.54", "O 131 (In2Zn2) 2.87 -2.40 3.23 3.05 3.43 0.58", "Zn 54 (4 O) 2.95 -15.8 -15.9 -16.2 -16.7 0.23", "O 94 (In3Zn, was In2Zn) 3.00 2.89 3.23 3.03 3.33 0.53", "Zn 51 (4 O) 3.00 -17.1 -17.4 -17.7 -18.2 0.66", "In 8 (6 O) 3.08 -243 -224 -223 -235 0.67", "Zn 55 (4 O) 3.10 27.6 28.7 29.4 29.0 0.29", "O 147 (In2Zn2) 3.21 -2.26 -3.04 -2.81 -3.28 0.58", "O 143 (In3Zn) 3.31 2.90 3.12 2.90 3.29 0.51", "O 137 (In3Zn, was In4) 3.33 2.45 2.83 2.63 3.06 0.56", "O 76 (In4) 3.44 -2.08 -1.64 -1.56 -1.69 0.18", "O 111 (In4) 3.70 3.17 2.41 2.21 2.64 0.28", "O 152 (In3Zn) 3.81 3.59 3.52 3.22 3.72 0.41", "In 45 (6 O) 3.82 -174 -94 -93 -95 0.22", "Zn 63 (4 O) 3.89 -35.9 -29.8 -30.1 -31.1 0.29", "O 78 (In2Zn2) 3.90 1.88 1.90 1.78 2.02 0.84"]}, "run_times": ["r²SCAN ground state, with core levels and field gradients, in VASP, 2 runs (168 atoms): 579 to 589 s each on 16 vCPUs (Intel Xeon).", "LAK ground state, with core levels and field gradients, in VASP (168 atoms): 827 s on 16 vCPUs (Intel Xeon).", "HSE06 ground state, with core levels and field gradients, in VASP (168 atoms): 3,948 s on 16 vCPUs (Intel Xeon)."]}